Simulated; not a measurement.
{"formula": "Ca6Mg5Al", "space_group": "Immm", "property": "orbital make-up of the electronic states", "method": {"name": "r²SCAN, with Löwdin's projections of the states", "program": "our DFT code", "known_error": "In our tests on 61 crystals, our DFT code and VASP agreed within 0.05 eV on a centre and 1 point on a share nine times in ten, but another choice of orbitals often changes a share by 10 to 60% of itself, and typically moves a centre by 0.1 eV, or by 0.3 for an early metal's d and 0.7 for a metal's p."}, "notes": ["Our DFT code projects the states on free atoms' orbitals, made orthogonal by Löwdin's method, and our own script averages over energy, so counts and shares are approximate.", "A shell's centre is the mean energy of the middle 80% of its filled states, over all its element's atoms, and its marks are the means around their 10% and 90% points. Its count includes its share of the bonds, so a formally empty shell has one too.", "Energies are from the Fermi level, and states are counted down to −17 eV. A shell may have gaps between its marks, so its centre is a mean and needn't be a level. Weight in a distant band can pull a mark far out, and the centre too.", "Densities of states are of both spins, and are converged to about 5%, except beside narrow peaks and in dips. Those at the Fermi level are averaged over about 0.1 eV, so beside a steep edge they take in its tail.", "The empty d shell of Ca is projected on for the shares, and not for the counts.", "The d shell of Ca is wide enough to take in part of the neighbours' states, so its weight at the Fermi level can be too high."], "caution": "Some of these results are doubtful; see the notes after them.", "structure": {"cell": {"a": 5.534, "b": 7.861, "c": 16.649}, "sites": [["Ca", "4g", 0, 0.2631, 0], ["Ca", "8l", 0, 0.2431, 0.3387], ["Mg", "2b", 0, 0.5, 0.5], ["Mg", "4i", 0, 0, 0.1662], ["Mg", "4j", 0.5, 0, 0.3259], ["Al", "2c", 0.5, 0.5, 0]], "relaxed_in": "r²SCAN", "starting_structure": "a calculated one from the Alexandria database"}, "values": {"filled_shells": {"Al 3p": {"electrons_per_atom": 3.6, "centre_eV": -1.17, "lower_mark_eV": -2.8, "upper_mark_eV": -0.3}}, "states_at_the_fermi_level_per_eV_per_atom": 0.67, "mean_states_per_eV_per_atom_in_ranges_from_the_fermi_level": {"−1.5 to 0 eV": 0.62, "−0.3 to 0 eV": 0.75, "0 to 0.3 eV": 0.65, "0 to 1.5 eV": 0.6}, "shares_at_the_fermi_level_percent": {"Ca 3d": 50, "Al 3p": 9, "the rest": 41}, "states_at_the_fermi_level_per_eV_per_atom_of_its_element": {"Ca 3d": 0.67, "Al 3p": 0.74}}, "ground_state": {"method": "r²SCAN", "program": "our DFT code", "energy_above_hull_meV_per_atom": 32, "magnetic_order": "none"}, "notes_on_the_results": {"notes": ["Within 1.5 eV of the Fermi level the density of states, per eV and atom and averaged over about 0.1 eV, is highest (0.83) at −0.25 eV. Within 1.5 eV of the Fermi level it is lowest (0.39) at −1.35 eV.", "The rest of the states lies in shells that aren't named, such as most elements' outer s, or in no orbital, as between the atoms. At the Fermi level it is so large that the named shells are a poor description. Most metals' empty p shells aren't projected on, so their neighbours' counts and shares take in part of that weight."]}, "run_times": {"this_property": ["Our DFT code, r²SCAN single point with density of states, 2 runs (12 atoms, 7×7×7 k-mesh, 13×13×13 k-mesh for the density of states): 45 to 53 s each on 16 vCPUs (AMD EPYC).", "Of these, the runs added for the analysis of the shells (methods run: r²SCAN) used 14 vCPU-minutes.", "Of these, the runs added for the analysis of the Fermi level (methods run: r²SCAN) used 12 vCPU-minutes.", "A calculation may also rest on runs that weren't added for it."]}}